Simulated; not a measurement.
{"formula": "RhPd3Cu2", "space_group": "P4/mmm", "property": "electric field gradients and quadrupole couplings", "method": {"name": "r²SCAN", "program": "our DFT code", "known_error": "In our tests on 74 crystals, none a known magnet or with a U, 83 quadrupole couplings lay typically 10% from the measured ones, but small ones can be far off, and in four salts with nearly degenerate d orbitals Fe's Mössbauer splittings were mostly 1.6 to 3 times too large."}, "notes": ["The gradients are for atoms at rest. Vzz is the tensor's principal value of largest size. A coupling is the size of eQVzz/h, for the isotope's tabulated quadrupole moment Q (Stone, IAEA, INDC(NDS)-0833, 2021). A site's number counts its element's sites in the structure's order.", "The gradients are those of the magnetic state, whose order, uneven filling of the orbitals or slight distortion can give a site a gradient or an asymmetry that the structure's symmetry forbids. Where it makes a site's atoms differ, the largest is given. An NQR line leaves out the hyperfine field of that order, which would split it.", "The remaining notes are on the crystal's structure and ground state.", "r²SCAN can give a metal moments that are too large, or that the real one lacks, and can choose the wrong order."], "caution": "Some of these results are doubtful; see the notes after them.", "structure": {"cell": {"a": 2.75, "c": 10.85}, "sites": [["Rh", "1a", 0, 0, 0], ["Pd", "1d", 0.5, 0.5, 0.5], ["Pd", "2h", 0.5, 0.5, 0.1774], ["Cu", "2g", 0, 0, 0.3394]], "relaxed_in": "r²SCAN", "starting_structure": "a calculated one from the Alexandria database"}, "values": {"sites": {"Rh": {"Vzz_1e21_V_per_m2": -2.74, "asymmetry": 0.0}, "Pd1": {"Vzz_1e21_V_per_m2": 0.41, "asymmetry": 0.0, "isotope": "105Pd", "quadrupole_coupling_size_MHz": 6.52, "highest_NQR_line_MHz": 1.95}, "Pd2": {"Vzz_1e21_V_per_m2": 1.37, "asymmetry": 0.0, "isotope": "105Pd", "quadrupole_coupling_size_MHz": 21.9, "highest_NQR_line_MHz": 6.56}, "Cu": {"Vzz_1e21_V_per_m2": -0.33, "asymmetry": 0.0, "Vzz_axis": "along c", "isotope": "63Cu", "quadrupole_coupling_size_MHz": 1.74, "highest_NQR_line_MHz": 0.871}}}, "ground_state": {"method": "r²SCAN", "program": "our DFT code", "energy_above_hull_meV_per_atom": 44, "magnetic_order": "ferromagnetic"}, "notes_on_the_results": {"notes": ["At Cu, a coarser mesh of k-points changes the gradient by 5%.", "By Löwdin's projections, Cu's d orbitals hold 9.77 electrons, and dxy + dx²−y² − (dxz + dyz)/2 − dz² is +0.01, with z along the axis of Vzz. These counts move charge from anions to cations, so they compare only between sites with like neighbours, and to about 0.03 electron. A positive imbalance makes Vzz more positive, but uneven p orbitals, which aren't counted, often outweigh it.", "The gradient at Pd1 and Pd2 is what is left of large parts that cancel. In our repeats of gradients over 0.3 × 10²¹ V/m² that passed our other checks, our DFT code's and VASP's sizes differed by over a quarter at 3 of 36 sites of Pd and 12 of 55 of Pt.", "At Rh, Pd1 and Pd2, a coarser mesh of k-points may change the gradient by up to a quarter, or by 0.04 × 10²¹ V/m² where it is small.", "The remaining notes are on the crystal's structure and ground state.", "The ground state leaves out spin–orbit coupling, which is strong on Rh, and can change or remove the moments, and with them the order and any gap."]}, "run_times": {"this_property": ["Our DFT code, r²SCAN single point with electric field gradients, 2 runs (6 atoms, spin-polarised): 17 s (2,312 k-points) and 89 s (4,840 k-points) on 16 vCPUs.", "Our DFT code, r²SCAN single point (6 atoms, 1,296 k-points, spin-polarised): 1.9 min on 4 vCPUs (Intel Xeon).", "Together these used 36 vCPU-minutes."]}}